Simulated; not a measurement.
{"formula": "Gd2WO6", "space_group": "P2_12_12_1", "property": "band gap and magnetic moments under pressure", "method": {"name": "r²SCAN, from cells of slightly less and more volume with the shape and atoms relaxed, at 0 K", "program": "dft", "known_error": "In our tests of r²SCAN on nine mostly stiff crystals without moments, the gap's dE/d ln V was on average 1.0 eV from the measured one and its dE/dP 7 meV per GPa, though a soft crystal's error per GPa can be many times that, and those tests say nothing of a magnet's slopes."}, "notes": ["The slopes leave out spin–orbit coupling, which can change them.", "The remaining notes are on the crystal's structure and ground state.", "A real form can lie above another if it is made at high pressure or temperature. DFT can also misrank two forms, as r²SCAN puts rutile above anatase, and hcp Co above bcc.", "In a wide-gap oxide of Ti, V, Nb, Ta, Mo or W, the gap in r²SCAN is typically 0 to 15% below the measured edge of absorption, by our tests.", "r²SCAN can choose the wrong magnetic order, or give one to a crystal that really has none."], "caution": "Some of these results are doubtful; see the notes after them.", "values": {"gap_slope_with_pressure_meV_per_GPa": 2.9, "gap_slope_with_log_volume_eV": -0.41, "least_direct_gap_slope_with_log_volume_eV": -0.16, "log_moment_slope_with_log_volume": 0.02, "hydrostatic_bulk_modulus_GPa": 142}, "structure": {"cell": {"a": 5.285, "b": 9.15, "c": 10.016}, "sites": [["Gd", "4a", 0.0218, 0.1037, 0.4648], ["Gd", "4a", 0.0342, 0.2194, 0.8712], ["W", "4a", 0.0405, 0.4954, 0.3482], ["O", "4a", 0.077, 0.8464, 0.0288], ["O", "4a", 0.173, 0.9518, 0.2924], ["O", "4a", 0.1872, 0.6364, 0.8201], ["O", "4a", 0.1897, 0.6383, 0.2379], ["O", "4a", 0.226, 0.112, 0.0668], ["O", "4a", 0.2495, 0.5898, 0.492]], "relaxed_in": "r²SCAN", "starting_structure": "a calculated one from the Materials Project"}, "ground_state": {"method": "r²SCAN", "program": "dft", "energy_above_hull_meV_per_atom": 8, "band_gap_eV": 3.8, "band_gap_with_spin_orbit_eV": 3.72, "magnetic_order": "antiferromagnetic", "kind_of_order_is_decided_in_this_method": false}, "notes_on_the_results": {"notes": ["With 2% less and more volume (steps of 0.02 in ln V), and the shape and atoms relaxed, in the same magnetic order, the pressure changes by +2.96 and −2.72 GPa, which is a bulk modulus of 142 GPa. Each 1% of volume changes a by 0.28%, b by 0.34% and c by 0.38%.", "The r²SCAN gap changes by +9 meV when squeezed and by −8 meV when stretched, so dE/d ln V is −0.41 eV and dE/dP is 2.9 meV per GPa.", "The least direct gap changes by +3 meV when squeezed and by −4 meV when stretched, so its dE/d ln V is −0.16 eV and its dE/dP is 1.1 meV per GPa.", "The integral of the spin density's size, which is 1.57 μB per atom, changes by −0.04% when squeezed and by +0.04% when stretched, so d ln m/d ln V is 0.02.", "A slope of under 1 eV in the volume is within the method's error, so even its sign is unsure.", "The remaining notes are on the crystal's structure and ground state.", "The crystal lies 8 meV per atom above another structure of this formula, one built by analogy with a form of Sm₂WO₆, in space group P2/c.", "The magnetic order is undecided, since the lowest states are too close to rank with confidence."]}, "run_times": {"this_property": ["r²SCAN relaxation in a fixed cell, 6 runs (36 atoms, 90 k-points, spin-polarised): from 7.8 min (7 steps) to 18 min (8 steps) on 16 vCPUs, summing to 74 min.", "r²SCAN single point with band energies, 3 runs (36 atoms, 90 k-points, spin-polarised): from 3.4 min (bands at 66 k-points) to 6.4 min (bands at 65 k-points) on 16 vCPUs (AMD EPYC), summing to 15 min.", "Together these used 24 vCPU-hours."]}}